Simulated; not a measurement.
{"formula": "HfGaGe", "space_group": "Cmcm", "property": "plasma frequency and Fermi velocity", "method": {"name": "r²SCAN", "program": "The DFT code and BoltzTraP2 26.3.1", "known_error": "In our tests on 28 metals, its plasma frequencies missed the measured ones by 13% in the median and were mostly too high, most of all in the magnets Fe and FeSn, at 1.7 and 2.6 times the measured."}, "notes": ["BoltzTraP2 interpolated the bands from 848 irreducible k-points. The sums over the Fermi surface are at 300 K, without spin–orbit coupling. The plasma frequency is Drude's, unscreened. All electrons are taken to have one mean free path λ, which isn't calculated. Correlations that make electrons heavier are left out."], "values": {"plasma_frequency_eV": 5.19, "rms_fermi_velocity_1e5_m_per_s": 7.19, "resistivity_times_mean_free_path_1e-16_ohm_m2": 14.0, "lowest_plasma_frequency_eV": 4.12, "highest_plasma_frequency_eV": 5.71, "resistivity_times_mean_free_path_along_best_axis_1e-16_ohm_m2": 11.2, "resistivity_times_mean_free_path_along_worst_axis_1e-16_ohm_m2": 20.0}, "structure": {"cell": {"a": 3.807, "b": 14.707, "c": 3.783}, "sites": [["Hf", "4c", 0, 0.0968, 0.25], ["Ga", "4c", 0, 0.7518, 0.25], ["Ge", "4c", 0, 0.4329, 0.25]], "relaxed_in": "r²SCAN", "starting_structure": "a calculated one from the Alexandria database"}, "ground_state": {"method": "r²SCAN", "program": "dft", "energy_above_hull_meV_per_atom": 19, "magnetic_order": "none"}, "notes_on_the_results": {"notes": ["The plasma frequency is 5.71 eV along c, 5.60 along a and 4.12 along b, with a root mean square of 5.19. On their own k-mesh, these sums have 0.35 states per eV and atom at the Fermi level.", "The resistivity times λ is 11.2 × 10⁻¹⁶ Ω m² along c, 13.5 along a and 20.0 along b, with a harmonic mean of 14.0."]}, "run_times": {"this_property": ["r²SCAN single point with band energies (6 atoms, 448 k-points, bands at 132 k-points): 21 s on 4 vCPUs (AMD EPYC).", "r²SCAN single point with band energies, 4 runs (6 atoms, 448 k-points): from 9 s (bands at 320 k-points) to 15 s (bands at 848 k-points) on 16 vCPUs (AMD EPYC), summing to 47 s.", "BoltzTraP2, band interpolation and Boltzmann transport, 3 runs (6 atoms, 3 bands): from 10 s (132 irreducible k-points) to 14 s (848 irreducible k-points) on 4 vCPUs (AMD EPYC), summing to 34 s.", "Together these used 16 vCPU-minutes."]}}